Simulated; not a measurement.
{"formula": "LaAuN", "space_group": "P4/nmm", "property": "Bader charges", "method": {"name": "r²SCAN, with Bader's analysis of the density", "program": "our DFT code", "known_error": "In our tests on over 100 crystals, our DFT code's and VASP's mean charges of an element differed by 0.01 e in the median, and by about 0.3 e at most, in perchlorates, where our DFT code's match a calculation with all the electrons."}, "notes": ["A Bader charge is not an oxidation state: in a salt it's usually smaller, and in an alloy it also counts how the atoms share the space.", "Our own script averages the atoms' charges, and gives any maximum of the density on a bond between two like atoms of a non-metal or metalloid to those atoms.", "Electrons between the atoms, as in an electride, count as an atom's unless the density has a maximum there.", "The values leave out spin–orbit coupling."], "values": {"mean_charges_e": {"La": 1.82, "Au": -0.26, "N": -1.56}, "mean_basin_volumes_Å3": {"La": 18.9, "Au": 22.2, "N": 14.1}}, "structure": {"origin_choice": 2, "cell": {"a": 3.675, "c": 8.161}, "sites": [["La", "2c", 0.25, 0.25, 0.1638], ["Au", "2c", 0.25, 0.25, 0.5781], ["N", "2c", 0.25, 0.25, 0.8674]], "relaxed_in": "r²SCAN", "starting_structure": "a calculated one from the Alexandria database"}, "ground_state": {"method": "r²SCAN", "program": "our DFT code", "energy_above_hull_meV_per_atom": 36, "magnetic_order": "none"}, "run_times": {"this_property": ["Our DFT code, r²SCAN single point with Bader charges (6 atoms, 768 k-points): 21 s on 4 vCPUs (Intel Xeon)."]}}